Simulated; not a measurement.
{"formula": "Ca2NiP2", "space_group": "C2/m", "property": "Bader charges", "method": {"name": "r²SCAN, with Bader's analysis of the density", "program": "our DFT code", "known_error": "In our tests on over 100 crystals, our DFT code's and VASP's mean charges of an element differed by 0.01 e in the median, and by about 0.3 e at most, in perchlorates, where our DFT code's match a calculation with all the electrons."}, "notes": ["Sites are numbered by element in the order of the structure's list, and are given only where an element's atoms differ by 0.05 e or more.", "A Bader charge is not an oxidation state: in a salt it's usually smaller, and in an alloy it also counts how the atoms share the space.", "Our own script averages the atoms' charges, and gives any maximum of the density on a bond between two like atoms of a non-metal or metalloid to those atoms.", "Electrons between the atoms, as in an electride, count as an atom's unless the density has a maximum there."], "structure": {"cell": {"a": 10.651, "b": 3.821, "c": 10.192, "beta": 109.2}, "sites": [["Ca", "4i", 0.0887, 0, 0.4019], ["Ca", "4i", 0.3033, 0, 0.8598], ["Ni", "4i", 0.4276, 0, 0.1778], ["P", "4i", 0.0395, 0, 0.9092], ["P", "4i", 0.3469, 0, 0.3509]], "relaxed_in": "r²SCAN", "starting_structure": "a calculated one from the Alexandria database"}, "values": {"mean_charges_e": {"Ca": 1.41, "Ni": -0.31, "P": -1.25}, "charges_of_unlike_sites_e": {"P1": -0.89, "P2": -1.62}, "mean_basin_volumes_Å3": {"Ca": 13.7, "Ni": 16.8, "P": 26.9}}, "ground_state": {"method": "r²SCAN", "program": "our DFT code", "energy_above_hull_meV_per_atom": 47, "magnetic_order": "none"}, "run_times": {"this_property": ["Our DFT code, r²SCAN single point with Bader charges (10 atoms, 480 k-points): 18 s on 16 vCPUs (AMD EPYC)."]}}